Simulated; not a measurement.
{"formula": "C17H15N3O4S", "space_group": "P-1", "property": "point defect", "of": {"defect": "H vacancy", "site": ["H", "2i", 0.185, 0.682, 0.9205]}, "method": {"name": "HSE06 supercell at one k-point, with the atoms held where r²SCAN+rVV10 left them after a search in PBEsol, and corrected for its size", "program": "VASP 6.6.1, with our DFT code for the band gap and the permittivities, and pydefect 0.10.1 for the correction"}, "notes": ["The remaining notes are on the crystal's structure and ground state.", "In a crystal of molecules, the gap in r²SCAN+rVV10 was typically 35 to 45% narrower than by G₀W₀ in our tests."], "caution": "Some of these results are doubtful; see the notes after them.", "structure": {"cell": {"a": 7.159, "b": 9.186, "c": 12.96, "alpha": 67.66, "beta": 85.75, "gamma": 73.79}, "sites": [["C", "2i", 0.0143, 0.2734, 0.2995], ["C", "2i", 0.0929, 0.1124, 0.3527], ["C", "2i", 0.0783, 0.6198, 0.643], ["C", "2i", 0.185, 0, 0.2951], ["C", "2i", 0.2084, 0.3857, 0.6145], ["C", "2i", 0.2077, 0.7996, 0.9095], ["C", "2i", 0.2216, 0.5253, 0.5205], ["C", "2i", 0.2678, 0.3507, 0.9862], ["C", "2i", 0.2791, 0.2278, 0.6157], ["C", "2i", 0.2791, 0.288, 0.9029], ["C", "2i", 0.3124, 0.5082, 0.4256], ["C", "2i", 0.3692, 0.2118, 0.521], ["C", "2i", 0.3862, 0.3494, 0.4293], ["C", "2i", 0.3794, 0.8345, 0.058], ["C", "2i", 0.3865, 0.7719, 0.9745], ["C", "2i", 0.4346, 0.3198, 0.0474], ["C", "2i", 0.4548, 0.1936, 0.8809], ["H", "2i", 0.0911, 0.0599, 0.4432], ["H", "2i", 0.0224, 0.3278, 0.2099], ["H", "2i", 0.1035, 0.9101, 0.3084], ["H", "2i", 0.0794, 0.872, 0.9357], ["H", "2i", 0.1303, 0.4222, 1.0033], ["H", "2i", 0.1931, 0.0658, 0.2056], ["H", "2i", 0.2243, 0.8611, 0.8202], ["H", "2i", 0.185, 0.682, 0.9205], ["H", "2i", 0.2649, 0.121, 0.686], ["H", "2i", 0.3314, 0.9297, 0.3307], ["H", "2i", 0.2413, 0.9056, 0.0756], ["H", "2i", 0.3274, 0.6122, 0.3528], ["H", "2i", 0.4274, 0.0916, 0.5186], ["H", "2i", 0.427, 0.3693, 0.1118], ["H", "2i", 0.4622, 0.1426, 0.8173], ["O", "2i", 0.0534, 0.183, 0.8153], ["O", "2i", 0.0922, 0.57, 0.1395], ["O", "2i", 0.4582, 0.8161, 0.6654], ["O", "2i", 0.4779, 0.5575, 0.7422], ["N", "2i", 0.1145, 0.4475, 0.6928], ["N", "2i", 0.1403, 0.6659, 0.541], ["N", "2i", 0.49, 0.3236, 0.3341], ["S", "2i", 0.0689, 0.3296, 0.8248]], "relaxed_in": "r²SCAN+rVV10", "starting_structure": "a measured one from the Crystallography Open Database"}, "values": {"host_band_gap_eV": 2.93, "stable_charges": [1, 0], "transition_levels": [{"charges": "+1/0", "above_valence_band_eV": 0.23, "below_conduction_band_eV": 2.7}]}, "ground_state": {"method": "r²SCAN+rVV10", "program": "our DFT code", "energy_above_hull_meV_per_atom": 319, "magnetic_order": "none"}, "notes_on_the_results": {"notes": ["Charges from +3 to −1 were calculated, in a supercell of 160 atoms whose images lie 9.9 Å apart. There, at one mean-value k-point, away from Γ, VASP relaxed ten defect structures with PBEsol, and then, with r²SCAN+rVV10, the best at each charge that the defect held. A relaxation stops, often at its first step in the second functional, once it is predicted to gain under 4 meV more in the first or 8 meV in the second, and that gain is counted. One that runs out of steps may have up to 50 meV left. The size correction (after Kumagai and Oba) uses a static permittivity of 2.9 to 4.4 by axis. Of two sites it is on the one that is lowest at a charge of +1, by 1.96 eV in PBEsol. Its other charges were started only there, and on another site its levels may differ. Of the 15 sites that H has, only three were calculated.", "VASP then ran HSE06 on two of the defect's structures and on the perfect cell, with the atoms held. Those are the states that were stable in r²SCAN or might become so, and the hybrid hasn't tested any other charge. The valence-band top is the perfect cell's highest level, moved by r²SCAN's step from its k-point to the true top, and the gap of 2.9 eV is HSE06's by our DFT code.", "As the Fermi level rises through the gap, the defect's charge goes from +1 to 0. (+1/0) lies 0.23 eV above the valence-band top and 2.70 eV below the conduction-band bottom. No negative state was found to be stable in the gap.", "Counting from the valence-band top, the study from r²SCAN+rVV10's energies, in the same gap, has (+1/0) at 0.17 eV.", "At a charge of +1, its nearest C (at first 1.09 Å away) moves about 0.2 Å outwards. At a charge of 0, with one unpaired electron and 38% of the atoms' spin on one C, its nearest C (at first 1.09 Å away) moves about 0.15 Å outwards.", "It didn't settle on every site, so a lower one may have been missed.", "In the study in r²SCAN, the last hole at a charge of +1 is bound hardly more deeply, if at all, than one that traps itself in the perfect crystal, which gains perhaps 0.16 eV with its self-interaction avoided. So it may belong or pass to the host, and that charge may not be stable. HSE06 often makes so wide a gap too narrow, by a few tenths of an eV or, in the widest, by over 2 eV, so levels may lie further from one edge or both than is given, and one just inside the true gap may be missed.", "The remaining notes are on the crystal's structure and ground state.", "Its volume ends 9% smaller than in the measured structure from which it began. The calculation leaves out thermal and zero-point expansion."], "on_the_method": {"known_error": "This sort of defect wasn't checked systematically, but donors' levels deeper than 0.1 eV were 0.3 eV from measured ones on average, and anion vacancies' 0.5 eV."}}, "run_times": {"this_property": ["Our DFT code, r²SCAN single point, 2 runs (80 atoms): 23 s (18 k-points) and 38 s (64 k-points) on 16 vCPUs (Intel Xeon).", "Our DFT code, r²SCAN single point with band energies, 4 runs (80 atoms): from 25 s (24 k-points, bands at 4 k-points) to 46 s (18 k-points, bands at 15 k-points) on 16 vCPUs (Intel Xeon), summing to 2.5 min.", "Our DFT code, HSE06 single point with band energies (80 atoms, 12 k-points, bands at 2 k-points): 5.9 min on 32 vCPUs (Intel Xeon).", "Our DFT code, r²SCAN DFPT Γ-point phonons, permittivity and Born charges with their ground state (80 atoms, 24 k-points, further k-points of its own for the field's response): 11 min on 16 vCPUs (Intel Xeon).", "pydefect, finite-size charge corrections, 9 runs: 2 to 4 s each on 4 vCPUs (AMD EPYC), summing to 27 s.", "Its runs, timed or not, include those on the perfect crystal, and the semilocal search for the defect's structures."]}}